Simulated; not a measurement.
{"formula": "BaAl3", "space_group": "P6_3/mmc", "property": "orbital make-up of the electronic states", "method": {"name": "r²SCAN, with Löwdin's projections of the states", "program": "our DFT code", "known_error": "In our tests on 61 crystals, our DFT code and VASP agreed within 0.05 eV on a centre and 1 point on a share nine times in ten, but another choice of orbitals often changes a share by 10 to 60% of itself, and typically moves a centre by 0.1 eV, or by 0.3 for an early metal's d and 0.7 for a metal's p."}, "notes": ["Our DFT code projects the states on free atoms' orbitals, made orthogonal by Löwdin's method, and our own script averages over energy, so counts and shares are approximate.", "A shell's centre is the mean energy of the middle 80% of its filled states, over all its element's atoms, and its marks are the means around their 10% and 90% points. Its count includes its share of the bonds, so a formally empty shell has one too.", "Energies are from the Fermi level, and states are counted down to −17 eV. A shell may have gaps between its marks, so its centre is a mean and needn't be a level. Weight in a distant band can pull a mark far out, and the centre too.", "Densities of states are of both spins, and are converged to about 5%, except beside narrow peaks and in dips. Those at the Fermi level are averaged over about 0.1 eV, so beside a steep edge they take in its tail.", "The rest of the states lies in shells that aren't named, such as most elements' outer s, or in no orbital, as between the atoms. Most metals' empty p shells aren't projected on, so their neighbours' counts and shares take in part of that weight.", "The empty d shell of Ba is projected on for the shares, and not for the counts.", "The d shell of Ba is wide enough to take in part of the neighbours' states, so its weight at the Fermi level can be too high.", "These states are calculated without spin–orbit coupling, which would split Ba 5p."], "structure": {"cell": {"a": 7.444, "c": 4.576}, "sites": [["Ba", "2c", "1/3", "2/3", 0.25], ["Al", "6h", 0.8767, 0.7534, 0.25]], "relaxed_in": "r²SCAN", "starting_structure": "a calculated one from the Open Quantum Materials Database"}, "values": {"filled_shells": {"Ba 5p": {"electrons_per_atom": 5.9, "centre_eV": -13.41, "lower_mark_eV": -13.5, "upper_mark_eV": -13.0}, "Al 3p": {"electrons_per_atom": 2.3, "centre_eV": -2.55, "lower_mark_eV": -7.3, "upper_mark_eV": -0.3}}, "states_at_the_fermi_level_per_eV_per_atom": 0.79, "mean_states_per_eV_per_atom_in_ranges_from_the_fermi_level": {"−1.5 to 0 eV": 0.59, "−0.3 to 0 eV": 0.79, "0 to 0.3 eV": 0.56, "0 to 1.5 eV": 0.36}, "shares_at_the_fermi_level_percent": {"Al 3p": 58, "Ba 5d": 32, "the rest": 10}, "states_at_the_fermi_level_per_eV_per_atom_of_its_element": {"Ba 5d": 1.01, "Al 3p": 0.61}}, "ground_state": {"method": "r²SCAN", "program": "our DFT code", "energy_above_hull_meV_per_atom": 87, "magnetic_order": "none"}, "notes_on_the_results": {"notes": ["Within 1.5 eV of the Fermi level the density of states, per eV and atom and averaged over about 0.1 eV, is highest (0.82) at −0.05 eV. It stays above half of that from −0.68 to +0.23 eV. Within 1.5 eV of the Fermi level it is lowest (0.24) at +0.75 eV."]}, "run_times": {"this_property": ["Our DFT code, r²SCAN single point with density of states, 2 runs (8 atoms, 288 k-points, 1,400-point k-mesh for the density of states): 42 to 43 s each on 4 vCPUs (Intel Xeon).", "Of these, the runs added for the analysis of the shells (methods run: r²SCAN) used 2.9 vCPU-minutes.", "Of these, the runs added for the analysis of the Fermi level (methods run: r²SCAN) used 2.8 vCPU-minutes.", "A calculation may also rest on runs that weren't added for it."]}}